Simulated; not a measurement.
{"formula": "HfGeTe3", "space_group": "Pnma", "property": "band gap", "method": {"name": "HSE06, without phonons or spin–orbit coupling, but for the values that name the coupling", "program": "dft", "known_error": "In our tests on 27 semiconductors to which it gave under 1 eV, HSE06 missed the measured gap by 0.2 eV on average."}, "notes": ["The change that spin–orbit coupling makes to the gap is from HSE06 made self-consistent with it.", "In our tests on 16 gaps under 4 eV, HSE06 with the coupling was 0.2 eV narrower than measured on average, and it can be 1 eV narrower in an ionic crystal.", "The remaining notes are on the crystal's structure and ground state.", "The ground state's band edges weren't searched for again with spin–orbit coupling, so its gap with that may be too wide. The ground state's two gaps alone don't show whether spin–orbit coupling has inverted the bands."], "structure": {"cell": {"a": 10.42, "b": 4.002, "c": 15.173}, "sites": [["Hf", "4c", 0.1562, 0.25, 0.0441], ["Ge", "4c", 0.0696, 0.25, 0.646], ["Te", "4c", 0.0119, 0.25, 0.8828], ["Te", "4c", 0.1698, 0.25, 0.4763], ["Te", "4c", 0.2779, 0.25, 0.2135]], "relaxed_in": "r²SCAN+rVV10", "starting_structure": "a calculated one from the Alexandria database"}, "values": {"band_gap_eV": 0.55, "gap_type": "direct", "valence_top_at": "Γ", "conduction_bottom_at": "Γ", "least_direct_gap_eV": 0.55, "band_gap_with_spin_orbit_eV": 0.35, "least_direct_gap_with_spin_orbit_eV": 0.35}, "ground_state": {"method": "r²SCAN+rVV10", "program": "dft", "energy_above_hull_meV_per_atom": 40, "band_gap_eV": 0.29, "band_gap_with_spin_orbit_eV": 0.13, "magnetic_order": "none"}, "run_times": {"this_property": ["HSE06 single point with band energies, 4 runs (20 atoms, 24 k-points): from 61 s (bands at 4 k-points) to 73 s (bands at 5 k-points) on 32 vCPUs, summing to 4.5 min.", "HSE06 single point with band energies, 2 runs (20 atoms, 8 k-points): 44 s (bands at 4 k-points) and 49 s (bands at 5 k-points) on 16 vCPUs (AMD EPYC).", "HSE06+SOC single point (20 atoms, 24 k-points): 7.5 min on 32 vCPUs (Intel Xeon).", "HSE06+SOC single point with band energies, 2 runs (20 atoms, 24 k-points, bands at 5 k-points): 9.9 to 11 min each on 32 vCPUs (AMD EPYC).", "Together these used 18 vCPU-hours."]}}